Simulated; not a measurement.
{"formula": "CoSbS", "space_group": "P2_13", "property": "relaxed structure and formation energy", "method": {"name": "r²SCAN", "program": "dft", "known_error": "On compounds other than oxides and halides in our tests, it missed measured formation enthalpies by 0.06 eV per atom and volumes by 1.6% on average. Its competing phases and elements may have used any of our builds. Put on one zero, their energies agreed within 0.13 meV per atom in nine of ten, but about one magnetic run in fifty ended in another state."}, "notes": ["A learned potential took the relaxation's first steps, and DFT finished it. No distortion of lower symmetry was looked for, except any that an order of spins or orbitals brings, so the crystal may be unstable against one.", "The values with spin–orbit coupling rest on a further run, with no atom moved. All the others leave it out.", "The hull is built from a list of measured and predicted phases of these elements, in the same method. Most of those were relaxed by a learned potential and then loosely by DFT, which in a few left the potential's cell as it was.", "In our tests the cohesive energies of 22 transition metals missed by 0.4 eV per atom on average, and a compound carries its elements' errors in proportion.", "A real form can lie above another if it is made at high pressure or temperature. DFT can also misrank two forms, as r²SCAN puts rutile above anatase, and hcp Co above bcc."], "caution": "Some of these results are doubtful; see the notes after them.", "values": {"formation_energy_eV_per_atom": -0.349, "energy_above_hull_meV_per_atom": 21, "cohesive_energy_eV_per_atom": 3.76, "band_gap_eV": 0.81, "gap_is_direct": false, "least_direct_gap_eV": 1.0, "density_g_per_cm3": 7.12, "volume_Å3_per_atom": 16.53, "magnetic_order": "none", "formation_energy_with_spin_orbit_eV_per_atom": -0.348, "band_gap_with_spin_orbit_eV": 0.76, "least_direct_gap_with_spin_orbit_eV": 0.98, "dimensions_of_bonding": 3, "is_polar": false, "nearest_neighbours_Å": {"Co–S": 2.34, "Sb–S": 2.51}, "neighbours": {"Co": "3 S at 2.34 Å and 3 Sb at 2.51 Å", "Sb": "1 S at 2.51 Å and 3 Co at 2.51 Å [6 more S at 3.24 to 3.29 Å]", "S": "3 Co at 2.34 Å and 1 Sb at 2.51 Å"}, "shortest_distances_of_other_pairs_Å": {"Sb–Sb": 3.57, "Co–Co": 3.99}, "lowest_mixture_of_other_formulas": [{"formula": "Co3S4", "space_group": "Fd-3m", "share_of_atoms": 0.583, "formation_energy_eV_per_atom": -0.541, "structure_is_from": "the Materials Project"}, {"formula": "CoSb3", "space_group": "Im-3", "share_of_atoms": 0.333, "formation_energy_eV_per_atom": -0.142, "structure_is_from": "the Materials Project"}, {"formula": "Sb", "share_of_atoms": 0.083}], "energy_above_that_mixture_meV_per_atom": 13}, "measured": ["Measured on CoSbS (Pbca): band gap 0.62 eV (single crystal, 10 K, absorption edge in optical conductivity).", "Measured on CoSbS (Pbca): band gap 0.69 eV (thermal gap from high-temperature resistivity, Arrhenius fit of resistivity).", "Measured on CoSbS (Pbca): band gap 0.69 eV (undoped, from high-temperature resistivity, Arrhenius fit of resistivity).", "Measured: density 7.08 g/cm³ (ullmannite type, high-pressure modification, 298 K, X-ray density).", "Measured on CoSbS (Pmn21): volume 17.15 Å³/atom (diffraction)."], "structure": {"cell": {"a": 5.832}, "sites": [["Co", "4a", 0.017, 0.017, 0.017], ["Sb", "4a", 0.3734, 0.3734, 0.3734], ["S", "4a", 0.6216, 0.6216, 0.6216]], "relaxed_in": "r²SCAN", "before_relaxation": {"source": "a calculated one from the Materials Project", "space_group": "P2_13", "cell": {"a": 5.81}, "sites": [["Co", "4a", 0.0168, 0.0168, 0.0168], ["Sb", "4a", 0.3726, 0.3726, 0.3726], ["S", "4a", 0.6219, 0.6219, 0.6219]]}}, "notes_on_the_results": {"notes": ["Through its 3 S, Co shares corners with 6 Co (Co–S–Co 117°). That count leaves out Sb.", "The formation energy is relative to ferromagnetic fcc Co (lower in r²SCAN than its usual form), rhombohedral Sb and orthorhombic S₈.", "The crystal lies 21 meV per atom above another structure of this formula, a measured one (COD 9004094) in space group Pbca. That structure has a formation energy of −0.370 eV per atom and 16.8 Å³ per atom, and is listed with 24 atoms in its primitive cell. On its own mesh of k-points, that structure's gap is 0.7 eV in r²SCAN (a full calculation, which looks between those k-points, may find it up to 1 eV narrower, or closed).", "The relaxed crystal is itself among the listed phases, one from the Materials Project, and the Materials Project or the COD lists a sample in its space group.", "No moments survive from a start with parallel spins.", "The band gap is indirect, from a point near k = (0.33, 0, 0.31) to a point near k = (0.11, 0, 0). The least direct gap lies at a point near k = (0.25, 0, 0). Here k is in the reciprocal axes of the conventional cell.", "Without spin–orbit coupling, a narrow gap in r²SCAN of a compound of Sb, Te, Hg or Tl can be too wide as well as too narrow."]}, "run_times": {"relaxation_and_ground_state": ["r²SCAN single point, 4 runs (12 atoms): from 11 s (54 k-points) to 21 s (54 k-points, spin-polarised) on 4 vCPUs (Intel Xeon), summing to 56 s.", "r²SCAN relaxation (12 atoms, 5×5×5 k-mesh, 6 steps): 9 s on 4 vCPUs (AMD EPYC 9R45).", "r²SCAN single point with band energies, 2 runs (12 atoms, 108 k-points): 16 s (bands at 42 k-points) and 24 s (bands at 67 k-points) on 4 vCPUs (Intel Xeon 6975P-C).", "r²SCAN+SOC single point with band energies, 2 runs (12 atoms, 54 k-points, bands at 13 k-points): 26 to 34 s each on 4 vCPUs.", "Together these used 11 vCPU-minutes."]}}